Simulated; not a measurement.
{"formula": "Sc6Ag5Zn", "space_group": "Immm", "property": "plasma frequency and Fermi velocity", "method": {"name": "r²SCAN", "program": "The DFT code and BoltzTraP2 26.3.1", "known_error": "In our tests on 28 metals, its plasma frequencies missed the measured ones by 13% in the median and were mostly too high, most of all in the magnets Fe and FeSn, at 1.7 and 2.6 times the measured."}, "notes": ["BoltzTraP2 interpolated the bands from 8410 irreducible k-points. The sums over the Fermi surface are at 300 K, without spin–orbit coupling. The plasma frequency is Drude's, unscreened. All electrons are taken to have one mean free path λ, which isn't calculated. Correlations that make electrons heavier are left out."], "values": {"plasma_frequency_eV": 4.45, "rms_fermi_velocity_1e5_m_per_s": 4.7, "resistivity_times_mean_free_path_1e-16_ohm_m2": 12.1, "lowest_plasma_frequency_eV": 4.33, "highest_plasma_frequency_eV": 4.52, "resistivity_times_mean_free_path_along_best_axis_1e-16_ohm_m2": 11.9, "resistivity_times_mean_free_path_along_worst_axis_1e-16_ohm_m2": 12.4}, "structure": {"cell": {"a": 4.815, "b": 6.79, "c": 14.463}, "sites": [["Sc", "4g", 0, 0.2536, 0], ["Sc", "8l", 0, 0.2482, 0.3347], ["Ag", "2b", 0, 0.5, 0.5], ["Ag", "4i", 0, 0, 0.1664], ["Ag", "4j", 0.5, 0, 0.3337], ["Zn", "2c", 0.5, 0.5, 0]], "relaxed_in": "r²SCAN", "starting_structure": "a calculated one from the Alexandria database"}, "ground_state": {"method": "r²SCAN", "program": "dft", "energy_above_hull_meV_per_atom": 3, "magnetic_order": "none"}, "notes_on_the_results": {"notes": ["The plasma frequency is 4.52 eV along c, 4.49 along a and 4.33 along b, with a root mean square of 4.45. On their own k-mesh, these sums have 0.68 states per eV and atom at the Fermi level.", "The resistivity times λ is 11.9 × 10⁻¹⁶ Ω m² along c, 12.1 along a and 12.4 along b, with a harmonic mean of 12.1."]}, "run_times": {"this_property": ["r²SCAN single point with band energies, 21 runs (12 atoms, 192 k-points): from 11 s (bands at 408 k-points) to 74 s (bands at 935 k-points) on 16 vCPUs, summing to 14 min.", "BoltzTraP2, band interpolation and Boltzmann transport, 5 runs (12 atoms, 10 bands): from 3 s (65 irreducible k-points) to 43 s (2,800 irreducible k-points) on 4 vCPUs (AMD EPYC), summing to 69 s.", "BoltzTraP2, band interpolation and Boltzmann transport (12 atoms, 10 bands, 8,410 irreducible k-points): 4.1 min on 32 vCPUs (AMD EPYC).", "Together these used 5.9 vCPU-hours."]}}